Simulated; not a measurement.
{"formula": "Cu2ZnSnSe3S", "space_group": "Cm", "property": "Mössbauer parameters", "of": {"nucleus": "119Sn"}, "method": {"name": "r²SCAN", "program": "dft", "known_error": "In our tests its isomer shifts missed 27 measured ones by 0.12 mm/s on average, and its splittings were typically a quarter off, and too large for tin(II)."}, "notes": ["The parameters are for atoms at rest. Velocities are for the γ ray of 23.87 keV. The splitting has the sign of eQVzz, for the excited level's tabulated quadrupole moment Q of −132 mb (Stone, IAEA, INDC(NDS)-0833, 2021).", "The isomer shift is against CaSnO₃ or SnO₂, from the density at the nucleus by a straight line that is fitted to the measured shifts of 27 sites. How well it ranks similar crystals hasn't been tested.", "Spin–orbit coupling is left out, which can move the gradients at and beside Sn. In our tests it moved some heavy elements' by next to nothing, and Bi's in Bi₂Se₃ by over half.", "The remaining notes are on the crystal's structure and ground state.", "r²SCAN puts Cu's and Ag's filled d levels too high, so such a compound's gap is typically 0.6 to 1.1 eV too narrow, and can close."], "values": {"sites": {"Sn": {"isomer_shift_mm_per_s": 1.85, "quadrupole_splitting_mm_per_s": -0.17, "Vzz_1e21_V_per_m2": 1.87, "asymmetry": 0.7, "Vzz_axis": "at 22° to its shortest bond (to S)"}}}, "structure": {"cell": {"a": 7.919, "b": 7.966, "c": 6.894, "beta": 125.12}, "sites": [["Cu", "4b", 0, 0.2357, 0], ["Zn", "2a", -0.0032, 0, 0.4789], ["Sn", "2a", 0.4885, 0, 0.4852], ["Se", "2a", 0.615, 0, 0.2141], ["Se", "4b", 0.1282, 0.24, 0.7553], ["S", "2a", 0.1062, 0, 0.2249]], "relaxed_in": "r²SCAN", "starting_structure": "a calculated one from the Materials Project"}, "ground_state": {"method": "r²SCAN", "program": "dft", "energy_above_hull_meV_per_atom": 20, "magnetic_order": "none"}, "notes_on_the_results": {"notes": ["By Löwdin's projections, Sn's valence shell holds 1.32 s and 1.99 p electrons, of which the p orbital along the axis of Vzz holds 0.64 electrons, and the two across it 0.68 each on average. These counts move charge from anions to cations, so they compare only between sites with like neighbours, and to about 0.03 electron. In our tests an imbalance of under 0.2 electron followed the gradient poorly. In a few test crystals an s electron was worth about +3.6 mm/s of shift, and a p electron −0.4."]}, "run_times": {"this_property": ["r²SCAN single point with electric field gradients, 2 runs (8 atoms): 32 s (1,024 k-points) and 48 s (2,304 k-points) on 16 vCPUs (AMD EPYC).", "r²SCAN single point (8 atoms, 567 k-points): 22 s on 16 vCPUs (AMD EPYC).", "Together these used 27 vCPU-minutes."]}}